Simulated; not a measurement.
{"formula": "Pd6CuAs", "space_group": "I4/mmm", "property": "orbital make-up of the electronic states", "method": {"name": "r²SCAN, with Löwdin's projections of the states", "program": "our DFT code", "known_error": "In our tests on 61 crystals, our DFT code and VASP agreed within 0.05 eV on a centre and 1 point on a share nine times in ten, but another choice of orbitals often changes a share by 10 to 60% of itself, and typically moves a centre by 0.1 eV, or by 0.3 for an early metal's d and 0.7 for a metal's p."}, "notes": ["Our DFT code projects the states on free atoms' orbitals, made orthogonal by Löwdin's method, and our own script averages over energy, so counts and shares are approximate.", "A shell's centre is the mean energy of the middle 80% of its filled states, over all its element's atoms, and its marks are the means around their 10% and 90% points. Its count includes its share of the bonds, so a formally empty shell has one too.", "Energies are from the Fermi level, and states are counted down to −12 eV, or −17 for As 4s and As 4p. A shell may have gaps between its marks, so its centre is a mean and needn't be a level. Weight in a distant band can pull a mark far out, and the centre too.", "Densities of states are of both spins, and are converged to about 5%, except beside narrow peaks and in dips. Those at the Fermi level are averaged over about 0.1 eV, so beside a steep edge they take in its tail.", "The rest of the states lies in shells that aren't named, such as most elements' outer s, or in no orbital, as between the atoms. Most metals' empty p shells aren't projected on, so their neighbours' counts and shares take in part of that weight."], "structure": {"cell": {"a": 4.098, "c": 13.81}, "sites": [["Pd", "4e", 0, 0, 0.2513], ["Pd", "8g", 0, 0.5, 0.1128], ["Cu", "2a", 0, 0, 0], ["As", "2b", 0, 0, 0.5]], "relaxed_in": "r²SCAN", "starting_structure": "a calculated one from the Alexandria database"}, "values": {"filled_shells": {"Pd 4d": {"electrons_per_atom": 9.3, "centre_eV": -2.66, "lower_mark_eV": -4.7, "upper_mark_eV": -0.7}, "Cu 3d": {"electrons_per_atom": 9.8, "centre_eV": -2.41, "lower_mark_eV": -4.2, "upper_mark_eV": -1.2}, "As 4s": {"electrons_per_atom": 1.6, "centre_eV": -12.08, "lower_mark_eV": -13.1, "upper_mark_eV": -3.5}, "As 4p": {"electrons_per_atom": 3.3, "centre_eV": -5.32, "lower_mark_eV": -6.9, "upper_mark_eV": -1.3}}, "states_at_the_fermi_level_per_eV_per_atom": 0.51, "mean_states_per_eV_per_atom_in_ranges_from_the_fermi_level": {"−1.5 to 0 eV": 1.48, "−0.3 to 0 eV": 0.69, "0 to 0.3 eV": 0.39, "0 to 1.5 eV": 0.37}, "shares_at_the_fermi_level_percent": {"Pd 4d": 75, "As 4p": 10, "Cu 3d": 3, "As 4s": 2, "the rest": 10}, "states_at_the_fermi_level_per_eV_per_atom_of_its_element": {"Pd 4d": 0.51, "Cu 3d": 0.11, "As 4s": 0.1, "As 4p": 0.39}}, "ground_state": {"method": "r²SCAN", "program": "our DFT code", "energy_above_hull_meV_per_atom": 57, "magnetic_order": "none"}, "notes_on_the_results": {"notes": ["Within 1.5 eV of the Fermi level the density of states, per eV and atom and averaged over about 0.1 eV, is highest (2.13) at −0.65 eV. Within 1.5 eV of the Fermi level it is lowest (0.31) at the upper end of that range."]}, "run_times": {"this_property": ["Our DFT code, r²SCAN single point with density of states (8 atoms, 9×9×9 k-mesh, 17×17×17 k-mesh for the density of states): 25 s on 16 vCPUs (AMD EPYC)."]}}